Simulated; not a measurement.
{"formula": "TiCrGaC", "space_group": "P-6m2", "property": "magnetocrystalline anisotropy and orbital moments", "method": {"name": "r²SCAN with spin–orbit coupling, in the projected form, by second variation, summed by tetrahedra", "program": "dft", "known_error": "On 20 ferromagnetic metals in our tests, given their measured structures and orders, it had the measured easy direction for 16 and the anisotropy constant within a factor of two for 10, but another order can reverse its sign. r²SCAN has no unique form for spins that can tilt. On 60 random magnets with small cells, in the DFT code but with smearing, older PAW data and coarser k-meshes, the spin–orbit part in its multicollinear form, which we trust less, differed from the projected form's by a median of 21%, and had the other sign for 6. In the projected form, second variation came within 10% of self-consistent runs for 56 of the 58 of those that had both."}, "notes": ["The anisotropy field is 2K/M, the magnetic hardness is √(K/μ₀M²), and the bound on the energy product is for a coercivity as large as that field.", "The anisotropy is for 0 K, and includes the dipolar energy. We haven't tested the orbital moments against measurements.", "An element's sites are numbered as they come in the structure.", "The remaining notes are on the crystal's structure and ground state.", "r²SCAN puts the magnetic metals Cr, Fe and Co too low in energy beside many of their compounds, so one that has been made can seem unstable, most of all where that element is among its competing phases.", "r²SCAN can give a metal moments that are too large, or that the real one lacks, and can choose the wrong order."], "caution": "The crystal's structure or ground state is in some doubt; see the notes after the results.", "values": {"anisotropy_constant_MJ_per_m3": 0.13, "anisotropy_energy_meV_per_magnetic_atom": 0.04, "easy_axis": "c", "direction_is_clear_of_the_k_point_error": true, "anisotropy_field_T": 0.79, "magnetic_hardness_parameter": 1.0, "bound_on_the_energy_product_kJ_per_m3": 32, "spin_magnetisation_T": 0.4, "orbital_moments_μB": {"spins along c": {"Ti": -0.003, "Cr": -0.01, "Ga1": -0.002}, "spins along a": {"Ti": -0.003, "Cr": -0.013, "Ga1": 0.0}}}, "structure": {"cell": {"a": 3.008, "c": 12.914}, "sites": [["Ti", "2g", 0, 0, 0.3303], ["Cr", "2h", "1/3", "2/3", 0.1617], ["Ga", "1a", 0, 0, 0], ["Ga", "1d", "1/3", "2/3", 0.5], ["C", "2i", "2/3", "1/3", 0.2378]], "relaxed_in": "r²SCAN", "starting_structure": "a calculated one from the Open Quantum Materials Database"}, "ground_state": {"method": "r²SCAN", "program": "dft", "energy_above_hull_meV_per_atom": 73, "magnetic_order": "ferromagnetic", "kind_of_order_is_decided_in_this_method": false}, "notes_on_the_results": {"notes": ["Spin–orbit coupling is added to the collinear state by second variation. In r²SCAN the spin moments within atomic spheres are Ti −0.13, Cr 1.77, Ga1 −0.09, C −0.09 μB.", "The easy axis is c. Spins at right angles to it, along a, cost 0.0399 meV per magnetic atom more, so K = 0.126 MJ/m³, to within about 0.004 from the k-points and how they are summed.", "In meV per magnetic atom, the energy along a less that along c is made of +0.086 from spin–orbit coupling in second variation with smearing, +0.000 from removing the smearing and −0.045 from the dipolar fields between the atoms (without a sample's shape). Half the change in each element's spin–orbit energy is Ti +0.010, Cr +0.074, Ga +0.002, C +0.000. That splits what two elements cause together equally between them, and would add up to the first part if second order were exact.", "Orbital moments are means over a site's atoms, projected on orthogonalised (Löwdin) atomic orbitals, in second variation, and positive where parallel to the atom's spin.", "The dipolar part is summed over the spin density of the run without spin–orbit coupling. It leaves out each atom's field on itself, taking an atom to be all the points that lie nearest to it. With touching spheres as the atoms, it would be −0.041 meV per magnetic atom, in place of −0.045.", "In its projected form, r²SCAN sees the spin density only along the direction that is being tested, so a tilt of the spins away from that direction has no exchange field.", "The finest k-mesh has 3,456 points. The directions' energies are summed on it by tetrahedra, which have no smearing but converge more slowly with the k-mesh. The density, the spin and orbital moments and the elements' shares have a Gaussian smearing of 0.1 eV. The PAW data and the cutoff, of 528 eV, are the defaults of the DFT code.", "The remaining notes are on the crystal's structure and ground state.", "The magnetic order is undecided, since the lowest states are too close to rank with confidence."]}, "run_times": {"this_property": ["r²SCAN single point (8 atoms, 432 k-points, spin-polarised): 19 s on 4 vCPUs (Intel Xeon).", "NumPy and SciPy, dipolar sum over the spin density: 3 s on 4 vCPUs (Intel Xeon).", "r²SCAN single point with force-theorem magnetic anisotropy, continued from the converged state (8 atoms, 432 k-points, 3,456-point k-mesh for the non-self-consistent bands, spin-polarised): 2.3 min on 4 vCPUs (Intel Xeon).", "Together these used 11 vCPU-minutes."]}}